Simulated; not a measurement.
{"formula": "Ca2Bi2O2S3", "space_group": "C2/m", "property": "orbital make-up of the electronic states", "method": {"name": "r²SCAN, with Löwdin's projections of the states", "program": "our DFT code", "known_error": "In our tests on 61 crystals, our DFT code and VASP agreed within 0.05 eV on a centre and 1 point on a share nine times in ten, but another choice of orbitals often changes a share by 10 to 60% of itself, and typically moves a centre by 0.1 eV, or by 0.3 for an early metal's d and 0.7 for a metal's p."}, "notes": ["Our DFT code projects the states on free atoms' orbitals, made orthogonal by Löwdin's method, and our own script averages over energy, so counts and shares are approximate.", "A shell's centre is the mean energy of the middle 80% of its filled states, over all its element's atoms, and its marks are the means around their 10% and 90% points. Its count includes its share of the bonds, so a formally empty shell has one too.", "What a shell has below the lowest energy that is counted, as in the 2s bands of N, O and F, is left out, so its count can be short.", "Energies are from the valence-band top, and states are counted down to −12 eV, or −17 for Bi 6s. A shell may have gaps between its marks, so its centre is a mean and needn't be a level. Weight in a distant band can pull a mark far out, and the centre too.", "The shares of the highest filled and the lowest empty state are means over any states that are degenerate with them. Those within 0.3 eV can differ, since a flatter band nearby can outweigh that state.", "The rest of the states lies in shells that aren't named, such as most elements' outer s, or in no orbital, as between the atoms. Most metals' empty p shells aren't projected on, so their neighbours' counts and shares take in part of that weight.", "The empty d shell of Ca is projected on for the shares, and not for the counts.", "The d shell of Ca is wide enough to take in part of the neighbours' states, so its weight in the filled states can be too high.", "These states are calculated without spin–orbit coupling, which would split Bi 6p.", "The remaining notes are on the crystal's structure and ground state.", "Without spin–orbit coupling, the gap in r²SCAN of a compound of Pb, Bi or Po can be far wider than the real one, as it is in PbTe and Bi₂Te₃.", "With spin–orbit coupling a gap in r²SCAN is usually too narrow, so it needn't be nearer the real one than the gap without."], "structure": {"cell": {"a": 12.805, "b": 3.916, "c": 9.927, "beta": 127.9}, "sites": [["Ca", "4i", 0.1068, 0, 0.361], ["Bi", "4i", 0.292, 0, 0.8559], ["O", "4i", 0.2901, 0, 0.6406], ["S", "2a", 0, 0, 0], ["S", "4i", 0.3955, 0, 0.2637]], "relaxed_in": "r²SCAN", "starting_structure": "a calculated one, made by putting other elements into a structure from the Materials Project or the Crystallography Open Database and relaxing it with the learned potential PET-OMat"}, "values": {"filled_shells": {"Bi 6s": {"electrons_per_atom": 1.8, "centre_eV": -9.51, "lower_mark_eV": -13.0, "upper_mark_eV": -2.0}, "Bi 6p": {"electrons_per_atom": 1.7, "centre_eV": -3.76, "lower_mark_eV": -4.9, "upper_mark_eV": -2.0}, "O 2p": {"electrons_per_atom": 5.2, "centre_eV": -2.95, "lower_mark_eV": -4.2, "upper_mark_eV": -1.8}, "S 3p": {"electrons_per_atom": 4.9, "centre_eV": -2.19, "lower_mark_eV": -4.4, "upper_mark_eV": -0.8}}, "shares_within_0.3_eV_of_the_valence_band_top_percent": {"S 3p": 66, "Bi 6s": 16, "O 2p": 9, "Ca 3d": 3, "Bi 6p": 2, "the rest": 3}, "shares_within_0.3_eV_of_the_conduction_band_bottom_percent": {"Bi 6p": 59, "S 3p": 11, "Ca 3d": 4, "O 2p": 4, "Bi 6s": 1, "the rest": 22}, "shares_of_the_highest_filled_state_percent": {"S 3p": 65, "Bi 6s": 18, "O 2p": 10, "Ca 3d": 3, "the rest": 2}, "shares_of_the_lowest_empty_state_percent": {"Bi 6p": 59, "Ca 3d": 7, "S 3p": 6, "O 2p": 3, "Bi 6s": 1, "the rest": 24}}, "ground_state": {"method": "r²SCAN", "program": "our DFT code", "energy_above_hull_meV_per_atom": 13, "magnetic_order": "none"}, "run_times": {"this_property": ["Our DFT code, r²SCAN single point with density of states, 2 runs (9 atoms, 7×7×7 k-mesh, 15×15×15 k-mesh for the density of states): 44 to 48 s each on 16 vCPUs (AMD EPYC).", "Of these, the runs added for the analysis of the shells (methods run: r²SCAN) used 13 vCPU-minutes.", "Of these, the runs added for the analysis of the band edges (methods run: r²SCAN) used 12 vCPU-minutes.", "A calculation may also rest on runs that weren't added for it."]}}